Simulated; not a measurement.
{"formula": "YHfRu2", "space_group": "Fm-3m", "property": "optical response and colour of a metal", "method": {"name": "r²SCAN", "program": "our DFT code", "known_error": "In our tests on 21 metals, its reflectance near 633 nm missed the measured one by 4 percentage points in the median, but by 19 to 28 in copper, TiN and AuAl₂, and in an earlier test by 38 in VN."}, "notes": ["The spectrum is that of independent particles, without local fields or spin–orbit coupling. The free electrons' damping isn't calculated, but taken as 0.1 eV. The transitions between bands are smeared by 0.1 eV, and their lifetimes, which would smooth peaks and dips, are left out.", "A reflectance is a flat surface's at normal incidence, and the colour is that of its mirror reflection in daylight. They and ε are means over polarisations. The film is free-standing and has that mean ε, and the sunlight is AM1.5G. The sphere is far smaller than the wavelength, and a value for a range is a mean over photon energy. The dip is the lowest clear local minimum from 390 to 750 nm, and its place is only rough.", "The lowest plasmon is taken as the first energy at which ε₁ rises through zero with an ε₂ under 2, or under 5 if that zero is sharp. The strongest peak of energy loss can lie far higher. Over 8 eV ε₁ often grazes zero, so the plasmon can be many eV wide, and another zero could have counted. Its energy hasn't been tested against measurement."], "caution": "The crystal's structure or ground state is in some doubt; see the notes after the results.", "structure": {"cell": {"a": 6.605}, "sites": [["Y", "4a", 0, 0, 0], ["Hf", "4b", 0.5, 0.5, 0.5], ["Ru", "8c", 0.25, 0.25, 0.25]], "relaxed_in": "r²SCAN", "starting_structure": "a calculated one from the Alexandria database"}, "values": {"unscreened_plasma_energy_of_free_electrons_eV": 6.07, "lowest_plasmon_eV": 11.71, "interband_onset_eV": null, "reflectance_percent": {"450 nm": 38, "550 nm": 47, "633 nm": 50, "650 nm": 51}, "permittivity_at_633_nm": {"ε1": 0.83, "ε2": 17}, "dip_in_reflectance": {"wavelength_nm": 440, "reflectance_percent": 38}, "interband_ε2": {"0.5 eV": 18, "0.75 eV": 12, "1 eV": 6.1, "1.25 eV": 13, "1.5 eV": 22, "2 eV": 16, "3 eV": 12, "5 eV": 11}, "colour_CIELAB": {"L*": 74, "a*": 0, "b*": 9, "C*": 9}, "sunlight_absorbed_by_an_opaque_piece_percent": 45, "daylight_through_a_10_nm_film_percent": 30, "absorption_of_a_small_sphere_in_water_um2_per_um3": {"400 to 700 nm": 14, "700 to 1350 nm": 7.2}, "mean_interband_ε2_from_800_to_2500_nm": 14}, "ground_state": {"method": "r²SCAN", "program": "our DFT code", "energy_above_hull_meV_per_atom": 52, "magnetic_order": "none"}, "repeats": [{"of": "a metal's optical spectrum", "report": ["Where the record gives no value, any figure that this repeat has for it isn't a value either.", "Optical spectrum by independent particles, in VASP with r²SCAN, on the structure that r²SCAN relaxed in our DFT code, without local fields or spin–orbit coupling. It takes from our DFT code what the highest bands add to ε₁. The free electrons' damping isn't calculated, but taken as 0.1 eV. VASP smears the transitions by 0.14 eV, against 0.1 in our DFT code, so more of the lowest ones' absorption can show at 0.5 eV.", "The free electrons' plasma energy is 6.08 eV. The mean ε₁ first rises through zero at 1.19 eV, but with an ε₂ of 13 that is too damped to count as a plasmon. The lowest zero that is sharp, or has little loss, is the plasmon at 12.29 eV.", "The transitions between bands give a mean ε₂ of 19 at 0.5 eV, 6.7 at 1 eV, 16 at 2 eV, 12 at 3 eV and 11 at 5 eV. Up to 8 eV, it has peaks of 21 at 1.6 eV, 21 at 4.2 eV and 9.6 at 6.7 eV. It is already over 1 at 0.3 eV, the lowest energy that is looked at, so no onset is given. A clear window, in which it stays under 1 just above the plasmon, is looked for only where the plasmon lies under 5 eV.", "At 633 nm (1.96 eV) the mean ε is 0.83 + 17i, which carries no surface plasmon at this wavelength, so that the quality −ε₁/ε₂ counts as 0, and a flat surface reflects 50%, as a mean over polarisations.", "It reflects 39% at 450 nm, 47% at 550 nm and 51% at 650 nm, with a dip to 38% at 440 nm. In daylight that is a lightness L* of 74, with a* = 1 (red is positive and green negative) and b* = 9 (yellow is positive and blue negative), for a chroma of 9.", "An opaque piece absorbs 45% of sunlight (AM1.5G), and a free film 10 nm thick would pass 30% of daylight.", "A sphere of it in water, far smaller than the wavelength, has a cross-section for absorption, in μm² for each μm³, of 15 from 400 to 700 nm and 7.2 from 700 to 1350 nm, as means over photon energy. Between 0.5 and 5 eV its most prominent peak is at 1.13 eV, where it is 11 and ε is −4.1 + 11i. By 5 eV it has risen further, to 46. The sphere's plasmon needs ε₁ near −3.5 and a small ε₂.", "From 800 to 2500 nm the transitions between bands give a mean ε₂ of 14. Within that range their ε₂ is 19 at 0.5 eV, 12 at 0.75 eV, 6.7 at 1 eV, 14 at 1.25 eV and 21 at 1.5 eV.", "These values are from the mean of the spectra on several k-meshes, whose plasma energies are 6.0, 6.1 and 6.1 eV."]}], "notes_on_the_results": {"notes": ["The mean ε₁ first rises through zero at 1.17 eV, but with an ε₂ of 12 that is too damped to count as a plasmon. The lowest zero that is sharp, or has little loss, is the plasmon at 11.71 eV.", "Up to 8 eV, the mean ε₂ of the transitions between bands has local peaks of 22 at 1.5 eV, 22 at 4.1 eV and 10 at 6.7 eV. It is already over 1 at 0.3 eV, the lowest energy that is looked at, so no onset is given. A clear window, in which it stays under 1 just above the plasmon, is looked for only where the plasmon lies under 5 eV.", "Between 0.5 and 5 eV, a small sphere of it in water absorbs with its most prominent peak at 1.12 eV, where its cross-section for each volume is 12 μm² per μm³ and ε is −4.3 + 10i. By 5 eV that cross-section has risen further, to 47. The sphere's plasmon needs ε₁ near −3.5 and a small ε₂.", "The remaining notes are on the crystal's structure and ground state.", "Another structure of this formula, one from Alexandria in space group P4/mmm, lies 46 meV per atom below the crystal."]}, "run_times": {"this_property": ["Our DFT code, r²SCAN single point with independent-particle optics (4 atoms, 9×9×9 k-mesh, 77 bands, k·p interpolation between the k-points): 26 s on 4 vCPUs (Intel Xeon)."]}}